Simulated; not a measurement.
{"formula": "Pt3BBi", "space_group": "C2/m", "property": "electric field gradients and quadrupole couplings", "method": {"name": "r²SCAN", "program": "dft", "known_error": "These runs use's own PAW data, which differ from the ground state's."}, "notes": ["Spin–orbit coupling is left out, which can move the gradients at and beside Pt and Bi. In our tests it moved some heavy elements' by next to nothing, and Bi's in Bi₂Se₃ by over half."], "caution": "Some of these results are doubtful; see the notes after them.", "structure": {"cell": {"a": 10.67, "b": 5.679, "c": 6.003, "beta": 115.91}, "sites": [["Pt", "4i", 0.0584, 0, 0.2552], ["Pt", "8j", 0.1891, 0.2473, 0.7452], ["B", "4i", 0.1601, 0, 0.0045], ["Bi", "4i", 0.421, 0, 0.7084]], "relaxed_in": "r²SCAN", "starting_structure": "a calculated one from the Alexandria database"}, "values": {"sites": {"Pt1": {"Vzz_1e21_V_per_m2": -10.4, "asymmetry": 0.4}, "Pt2": {"Vzz_1e21_V_per_m2": 14.7, "asymmetry": 0.53}, "B": {"Vzz_1e21_V_per_m2": 0.43, "asymmetry": 0.77, "isotope": "11B", "quadrupole_coupling_size_MHz": 0.417, "highest_NQR_line_MHz": 0.228}, "Bi": {"Vzz_1e21_V_per_m2": 32.6, "asymmetry": 0.69, "Vzz_axis": "along a", "isotope": "209Bi", "quadrupole_coupling_size_MHz": 333, "highest_NQR_line_MHz": 53.3}}}, "ground_state": {"method": "r²SCAN", "program": "dft", "energy_above_hull_meV_per_atom": 74, "magnetic_order": "none"}, "notes_on_the_results": {"notes": ["The gradients are for atoms at rest. Vzz is the tensor's principal value of largest size. A coupling is the size of eQVzz/h, for the isotope's tabulated quadrupole moment Q (Stone, IAEA, INDC(NDS)-0833, 2021, and for Bi arXiv:2503.19488). A site's number counts its element's sites in the structure's order.", "By Löwdin's projections in the DFT code, Bi's p orbital along the axis of Vzz holds 0.95 electrons, and the two across it 1.02 each on average. These counts move charge from anions to cations, so they compare only between sites with like neighbours, and to about 0.03 electron. In our tests an imbalance of under 0.2 electron followed the gradient poorly.", "The gradient at Pt1 and Pt2 is what is left of large parts that cancel.", "At Pt1, Pt2 and B, a coarser mesh of k-points may change the gradient by up to a quarter, or by 0.04 × 10²¹ V/m² where it is small.", "We haven't compared a gradient at Pt1 and Pt2 with measurement, so the known error doesn't cover it."]}, "run_times": {"this_property": ["r²SCAN single point with electric field gradients (10 atoms, 2,688 k-points): 93 s on 16 vCPUs (Intel Xeon).", "r²SCAN single point with electric field gradients on a coarser k-mesh as a check (10 atoms, 1,210 k-points): 87 s on 4 vCPUs (Intel Xeon).", "r²SCAN single point (10 atoms, 576 k-points): 18 s on 16 vCPUs (AMD EPYC).", "Together these used 35 vCPU-minutes."]}}